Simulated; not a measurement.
{"property": "formation energy and charge levels of a defect in a 2D semiconductor or insulator", "host": "monolayer WSSe (Janus 2H)", "formula": "WSSe", "defect": "Au on a site of S", "symbol": "Au_S", "series": ["Atoms on a site of S, in monolayer WSSe, with what is put in changing", "Monolayers with Au on the site of an anion, with the host changing"], "method": "Plane-wave PAW DFT in our DFT code, on a free-standing monolayer that repeats only in its plane, with no symmetry and no vibrations. r²SCAN+rVV10 made 56 rough relaxations in a cell of 48 sites at one k-point, from different sites, remade bonds, random moves and net spins, and from the lowest neutral shapes among 120 relaxations in a learned potential. The search had no starts from the learned potential PET-MAD. In 3,051 other cases its starts gave a neutral form over 0.1 eV (4% of a typical gap) below the other first starts' in 1.0%, and such a form of another defect in 2.4%. That test covered only neutral states. r²SCAN+rVV10 relaxed the lowest few at each charge in the main cell of 108 sites at Γ, and HSE06, which has no dispersion here, relaxed the lowest few of those, and each charge's shape at the next. r²SCAN+rVV10 also tried HSE06's lowest. rev-vdW-DF2 relaxed only r²SCAN+rVV10's lowest, or failing that HSE06's. Each of these three functionals has its own lattice, which is held. Forces were brought under 0.025 eV/Å. The charges from −2 to +2 were tried. The screened hybrid is a single point on HSE06's structure. It is r²SCAN with a share of exact exchange that follows the sheet's calculated screening, from 7% at short range to 100% at long range. Spin–orbit coupling is only in the values that name it, which are single points with any moment along the normal. Each listed charge's lowest state in the main cell was tested by our DFT code's search for lower electronic states. A charged cell is corrected to a lone defect by our own form of the dielectric-slab correction (after Komsa and others, Phys. Rev. X 4, 031044), with r²SCAN+rVV10's static polarisabilities and the far atoms' potentials.", "lab_check_and_known_error": "This kind missed its lab check for levels, sites and ionisation energies, and passed it for the type of doping. The levels were measured by tunnelling in Mo and W dichalcogenides on substrates, while these sheets are free, and are themselves uncertain by 0.1 to 0.35 eV. With spin–orbit shifts added, HSE06's one-electron levels missed 21 measured depths by 0.30 eV on average (14% of the gap, against a mark of 10%), mostly by being shallower, and ordered 87% of clearly different pairs rightly. Its charge transition levels missed 12 by 0.29 eV (15%), the screened hybrid's by 0.27 (14%), and both ordered only 55% rightly. HSE06 had the measured type of doping in 24 of 26 cases, and the site, shape or spin in 10 of 14, some of them measured on thicker crystals, and two hosts' ionisation energies missed by 3% on average. Before doubtful measurements were set aside those were 25 of 29, 10 of 15 and, for three hosts, 6%. No formation energy was checked against a measurement. In r²SCAN+rVV10, and mostly in Mo and W dichalcogenides, a cell about twice as large moved formation energies and levels by 0.02 eV on average (under 1% of the mean energy or gap), though a shallow carrier's can move by 0.2. In that functional VASP repeated 49 formation energies to 0.02 eV on average (0.7% of their mean size), and 99 levels to under 0.01 eV (0.3% of the gap). In 59 cases from across this kind, a search with three times the starts found an HSE06 state that was over 0.1 eV lower (4% of a typical gap) at 10 of 195 charges, by up to 0.85 eV, though at none in a Mo or W dichalcogenide.", "definitions": "A defect counts as named while its guests stay near their sites and no other atom leaves its own by most of a bond. Other defects of the same atoms, such as swaps, weren't searched in full. Charge transition levels are thermodynamic, between the lowest shapes and spins found at each charge, and include the weakly screened energy of charging a sheet in vacuum. Of the band gaps, only the screened hybrid's and G₀W₀'s have that energy too, so a level just beyond another method's edge (a negative depth) can be inside a free sheet's gap. The screened hybrid's depths can be a few tenths of an eV too large, as its gap is mostly wider than G₀W₀'s and lacks spin–orbit coupling. A substrate or a dielectric would narrow the gap, and make donors and acceptors shallower. A carrier spreads over the cell if its mean weight on the outer half of the atoms is over 60% of that on all. A charge that is only such a carrier isn't counted, and a method that doesn't hold a charge has no value for its levels. A defect that is positive at mid-gap acts as a donor, and one that is negative as an acceptor, while a neutral one may still be a deep trap. There two charges are given where a level lies within 0.1 eV, and a neutral defect's spread carrier counts as given up. The screening length is 2π times the in-plane polarisability. One-electron levels are Kohn–Sham eigenvalues above that method's valence band, aligned by the far atoms with no charge correction. They're among the ten bands on either side of the last filled one, less those that spread over the cell. Without spin or spin–orbit coupling each holds two electrons. HSE06's solid reservoirs have r²SCAN+rVV10's cells, which are scaled to its own minimum unless they hold layers, chains or molecules. In a limit that is rich in one of the host's elements, the monolayer sets the other's, and no further compound is considered. A method in which the monolayer is unstable against its elements has no such limits. Heights count from the bent sheet, and nearest atoms are in Å from the defect's middle, with z along the normal. Moments are Hirshfeld's. A small v is a vacancy.", "notes": ["At the charge +2, r²SCAN+rVV10 didn't hold a further hole at the defect.", "In r²SCAN+rVV10 the level to the charge -2 lies well inside the conduction band, and isn't listed."], "host_values": {"vacuum": "Energies count from the mean of the two faces' vacuum levels. In HSE06 that of the S face, at positive z, lies 0.74 eV above the Se face's.", "lattice_constants_Å": {"HSE06": [3.222], "r²SCAN+rVV10": [3.234], "rev-vdW-DF2": [3.238]}, "bonds_in_HSE06_Å": {"W–S": [2.41], "W–Se": [2.52]}, "band_gap_eV": {"HSE06": 2.24, "screened hybrid": 2.76, "r²SCAN+rVV10": 1.85, "rev-vdW-DF2": 1.74, "r²SCAN+rVV10 with spin–orbit coupling": 1.58, "G₀W₀ from r²SCAN, on HSE06's structure": 2.54}, "valence_band_from_the_vacuum_eV": {"HSE06": -5.82, "screened hybrid": -6.12, "r²SCAN+rVV10": -5.67, "rev-vdW-DF2": -5.64, "r²SCAN+rVV10 with spin–orbit coupling": -5.43}, "static_screening_length_in_r²SCAN+rVV10_Å": 41.2, "formation_energy_eV_per_formula_unit": {"HSE06": -2.31, "r²SCAN+rVV10": -2.05, "rev-vdW-DF2": -1.95}}, "formation_energy_when_neutral_eV": {"from fcc Au and α-S": {"HSE06": 3.76, "r²SCAN+rVV10": 3.91, "rev-vdW-DF2": 3.64}}, "charge_with_the_Fermi_level_at_mid_gap": {"HSE06": "0", "screened hybrid": "0", "r²SCAN+rVV10": "0", "rev-vdW-DF2": "0"}, "charges_stable_within_the_gap": {"HSE06": [1, 0, -1], "screened hybrid": [1, 0, -1]}, "charge_transition_levels": [{"transition": "(+1/0)", "from_the_vacuum_eV": {"HSE06": -4.82, "screened hybrid": -4.84, "r²SCAN+rVV10": -4.85, "rev-vdW-DF2": -4.9, "r²SCAN+rVV10 with spin–orbit coupling": -4.86}, "above_the_valence_band_eV": {"HSE06": 1.0, "screened hybrid": 1.28, "r²SCAN+rVV10": 0.82, "rev-vdW-DF2": 0.74, "r²SCAN+rVV10 with spin–orbit coupling": 0.56}, "below_the_conduction_band_eV": {"HSE06": 1.24, "screened hybrid": 1.49, "r²SCAN+rVV10": 1.03, "rev-vdW-DF2": 1.0, "r²SCAN+rVV10 with spin–orbit coupling": 1.01}}, {"transition": "(0/-1)", "from_the_vacuum_eV": {"HSE06": -3.86, "screened hybrid": -3.87, "r²SCAN+rVV10": -3.9, "rev-vdW-DF2": -3.93, "r²SCAN+rVV10 with spin–orbit coupling": -3.91}, "above_the_valence_band_eV": {"HSE06": 1.96, "screened hybrid": 2.24, "r²SCAN+rVV10": 1.77, "rev-vdW-DF2": 1.71, "r²SCAN+rVV10 with spin–orbit coupling": 1.52}, "below_the_conduction_band_eV": {"HSE06": 0.28, "screened hybrid": 0.52, "r²SCAN+rVV10": 0.08, "rev-vdW-DF2": 0.03, "r²SCAN+rVV10 with spin–orbit coupling": 0.06}}], "agreement_of_the_methods": "HSE06, r²SCAN+rVV10 and rev-vdW-DF2 agree on the sign of the formation energy from the elements, and span 0.27 eV, or 7% of the largest. HSE06, screened hybrid, r²SCAN+rVV10 and rev-vdW-DF2 agree on its charge at mid-gap. From the vacuum, the 4 functionals' (+1/0) levels span 0.08 eV, or 4% of HSE06's gap. From the vacuum, the 4 functionals' (0/-1) levels span 0.07 eV, or 3% of HSE06's gap.", "states": [{"charge": 1, "method": "HSE06", "net_spin_μB": 0, "structure": "One Au lies 0.46 Å outwards from a site of S, with 3 W at 2.74 Å.", "Bader_charges_e": ["Au -0.19"], "one_electron_levels_in_the_gap_eV": {"HSE06": ["1.59 (×2): empty, 59% on W, 15% on S, 14% on Se, 13% on Au"], "r²SCAN+rVV10 with spin–orbit coupling": ["0.92 (×2): empty", "0.97 (×2): empty", "1.54 (×2): empty"]}, "charge_correction_eV": 0.82, "nearest_atoms": ["Au 0.00 0.00 2.06", "W 0.00 -1.88 0.07", "W -1.63 0.94 0.07", "W 1.63 0.94 0.07", "Se 0.00 0.00 -1.57", "S -1.60 2.78 1.61", "S 1.61 -2.78 1.61", "S 3.21 0.00 1.61", "S 1.60 2.78 1.61", "S -3.21 0.00 1.61", "S -1.61 -2.78 1.61"]}, {"charge": 0, "method": "HSE06", "net_spin_μB": 1, "structure": "One Au lies 0.42 Å outwards from a site of S, with 3 W at 2.71 and 2.74 (×2) Å.", "largest_moments_μB": ["W 0.34", "W 0.33", "Au 0.12", "W -0.05"], "Bader_charges_e": ["Au -0.25"], "one_electron_levels_in_the_gap_eV": {"HSE06": ["1.10: up, filled, 59% on W, 15% on S, 14% on Se, 13% on Au", "1.83: up, empty, 61% on W, 14% on S, 13% on Se, 12% on Au", "1.95: down, empty, 60% on W, 15% on S, 13% on Se, 12% on Au", "2.01: down, empty, 58% on W, 15% on S, 15% on Se, 11% on Au"], "r²SCAN+rVV10 with spin–orbit coupling": ["0.90: filled", "1.19: empty", "1.26: empty", "1.32: empty"]}, "nearest_atoms": ["Au 0.00 0.00 2.03", "W 1.64 0.94 0.09", "W 0.07 -1.91 0.06", "W -1.62 1.02 0.06", "Se 0.01 0.01 -1.56", "S 1.61 2.80 1.61", "S -1.56 -2.77 1.60", "S 3.23 0.00 1.61", "S -3.18 0.03 1.60", "S -1.59 2.83 1.62", "S 1.65 -2.79 1.62"]}, {"charge": -1, "method": "HSE06", "net_spin_μB": 2, "structure": "One Au lies 0.38 Å outwards from a site of S, with 3 W at 2.73 Å.", "largest_moments_μB": ["W 0.47", "W 0.47", "W 0.47", "Au 0.24", "W -0.06", "W -0.06", "W -0.06"], "Bader_charges_e": ["Au -0.31"], "one_electron_levels_in_the_gap_eV": {"HSE06": ["1.34 (×2): up, filled, 59% on W, 15% on S, 13% on Au, 13% on Se"], "r²SCAN+rVV10 with spin–orbit coupling": ["1.11: filled", "1.14: filled", "1.57 (×2): empty"]}, "charge_correction_eV": 0.72, "nearest_atoms": ["Au 0.00 0.00 1.99", "W 1.68 0.97 0.07", "W 0.00 -1.94 0.07", "W -1.68 0.97 0.07", "Se 0.00 0.00 -1.52", "S -1.62 2.80 1.62", "S -3.23 0.00 1.62", "S 1.62 -2.80 1.62", "S 3.23 0.00 1.62", "S 1.62 2.80 1.62", "S -1.62 -2.80 1.62"], "next_states_found": [{"higher_by_eV": {"HSE06": 0.12}, "net_spin_μB": 0, "structure": "One Au lies 0.38 Å outwards from a site of S, with 3 W at 2.70 and 2.74 (×2) Å. Its moments are opposed (a broken-symmetry state), so this isn't a true gap between multiplets."}]}], "run_times": ["r²SCAN+rVV10 single point in our DFT code (48 atoms): 16 s on 4 vCPUs (AMD EPYC).", "r²SCAN+rVV10 rough relaxations of the search, up to eight in turn, in our DFT code, 14 runs (48 atoms): 78 to 3,054 s each on 4 vCPUs (AMD EPYC 9755).", "relaxations with a learned potential, and not DFT (48 atoms): 6 s on one shared H100.", "r²SCAN+rVV10 single point in our DFT code, 5 runs (108 atoms): 33 to 138 s each on 16 vCPUs (AMD EPYC, AMD EPYC 9755).", "r²SCAN+rVV10 relaxation in our DFT code, 8 runs (108 atoms): 100 to 348 s each on 16 vCPUs (AMD EPYC 9755).", "HSE06 single point in our DFT code (108 atoms): 14 s on one H200.", "HSE06 relaxation in our DFT code, 5 runs (108 atoms): 13 to 29 s each on one H100.", "HSE06 search for a lower electronic state in our DFT code, 3 runs (108 atoms): 38 to 45 s each on one H100.", "r²SCAN+rVV10 search for a lower electronic state in our DFT code, 4 runs (108 atoms): 437 to 1,418 s each on 16 vCPUs (AMD EPYC 9755).", "screened hybrid single point in our DFT code (108 atoms): 34 s on one H200.", "screened hybrid single point with a search for a lower electronic state in our DFT code, 3 runs (108 atoms): 37 to 108 s each on one H100.", "rev-vdW-DF2 single point in our DFT code (108 atoms): 26 s on 16 vCPUs (AMD EPYC).", "rev-vdW-DF2 relaxation with a search for a lower electronic state in our DFT code, 3 runs (108 atoms): 113 to 450 s each on 16 vCPUs (AMD EPYC 9755).", "r²SCAN+rVV10 spin–orbit single point in our DFT code (108 atoms): 15 s on one H200.", "r²SCAN+rVV10 spin–orbit single point with a search for a lower electronic state in our DFT code, 3 runs (108 atoms): 18 to 39 s each on one H100."]}